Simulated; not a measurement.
{"formula": "Hf3Fe2Pd", "space_group": "P4/mmm", "property": "magnetic moments under pressure", "method": {"name": "r²SCAN, from cells of slightly less and more volume with the shape and atoms relaxed, at 0 K", "program": "dft", "known_error": "In our tests of r²SCAN on three strongly magnetic metals, the net moment's fall with pressure was within 12% of the measured one in two of them, but three times too small in YFe₂, and in 29 crystals whose d ln m/d ln V was 1 or more, another meta-GGA found no magnetic order in half, and typically differed by a factor of two in the rest."}, "notes": ["The values leave out spin–orbit coupling.", "The remaining notes are on the crystal's structure and ground state.", "r²SCAN puts the magnetic metals Cr, Fe and Co too low in energy beside many of their compounds, so one that has been made can seem unstable, most of all where that element is among its competing phases.", "r²SCAN can give a metal moments that are too large, or that the real one lacks, and can choose the wrong order."], "structure": {"cell": {"a": 3.202, "c": 9.686}, "sites": [["Hf", "1a", 0, 0, 0], ["Hf", "2g", 0, 0, 0.3187], ["Fe", "2h", 0.5, 0.5, 0.1677], ["Pd", "1d", 0.5, 0.5, 0.5]], "relaxed_in": "r²SCAN", "starting_structure": "a calculated one from the Alexandria database"}, "values": {"log_moment_slope_with_log_volume": 2.31, "hydrostatic_bulk_modulus_GPa": 152}, "ground_state": {"method": "r²SCAN", "program": "dft", "energy_above_hull_meV_per_atom": 64, "magnetic_order": "ferromagnetic"}, "notes_on_the_results": {"notes": ["With 2% less and more volume (steps of 0.02 in ln V), and the shape and atoms relaxed, in the same magnetic order, the pressure changes by +3.18 and −2.89 GPa, which is a bulk modulus of 152 GPa. Each 1% of volume changes a by 0.33% and c by 0.33%.", "The integral of the spin density's size, which is 0.79 μB per atom, changes by −4.40% when squeezed and by +4.85% when stretched, so d ln m/d ln V is 2.31. The net moment changes by −0.026 and +0.038 μB per formula unit."]}, "run_times": {"this_property": ["r²SCAN relaxation in a fixed cell, 5 runs (6 atoms, 864 k-points, spin-polarised): from 10 s (2 steps) to 36 s (4 steps) on 16 vCPUs, summing to 1.9 min."]}}